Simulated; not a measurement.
{"formula": "Cu2Au8Sn", "space_group": "C2/m", "property": "relaxed structure and formation energy", "method": {"name": "r²SCAN", "program": "dft", "known_error": "On alloys and other crystals with few anions or none in our tests, it missed measured formation enthalpies by 0.05 eV per atom and volumes by 1.5% on average. Its competing phases and elements may have used any of our builds. Put on one zero, their energies agreed within 0.13 meV per atom in nine of ten, but about one magnetic run in fifty ended in another state."}, "notes": ["A learned potential took the relaxation's first steps, and DFT finished it. No distortion of lower symmetry was looked for, except any that an order of spins or orbitals brings, so the crystal may be unstable against one.", "The values with spin–orbit coupling rest on a further run, with no atom moved. All the others leave it out.", "The hull is built from a list of measured and predicted phases of these elements, in the same method. Most of those were relaxed by a learned potential and then loosely by DFT, which in a few left the potential's cell as it was.", "In our tests the cohesive energies of 22 transition metals missed by 0.4 eV per atom on average, and a compound carries its elements' errors in proportion.", "The states at the Fermi level are averaged over about 0.1 eV.", "A label such as Au1 counts that element's sites, in the structure's order.", "The formation energy is relative to fcc Cu, fcc Au and grey Sn.", "Our list of phases has no other structure of this formula, so none was compared.", "r²SCAN puts grey tin, the reference for Sn, about 0.1 eV per atom too far below white tin, the metal (against the real difference in Mehl et al., arXiv:2010.07168). So a metal's formation energy can be about 0.1 eV too high for each Sn atom, as our fit to measured intermetallics also finds, with a wide scatter. That changes its energy above the hull only where elemental Sn is a competing phase."], "values": {"formation_energy_eV_per_atom": -0.011, "energy_above_hull_meV_per_atom": 38, "cohesive_energy_eV_per_atom": 3.5, "band_gap_eV": 0.0, "states_at_fermi_level_per_eV_per_atom": 0.26, "unenhanced_sommerfeld_coefficient_mJ_per_K2_per_mol_of_atoms": 0.62, "density_g_per_cm3": 16.14, "volume_Å3_per_atom": 17.04, "magnetic_order": "none", "formation_energy_with_spin_orbit_eV_per_atom": -0.012, "band_gap_with_spin_orbit_eV": 0.0, "states_at_fermi_level_with_spin_orbit_per_eV_per_atom": 0.27, "dimensions_of_bonding": 3, "is_polar": false, "nearest_neighbours_Å": {"Cu–Au": 2.68, "Au–Sn": 2.81}, "neighbours": {"Cu": "10 Au at 2.68 to 2.92 Å and 2 Cu at 3.14 Å [cuboctahedron]", "Au1": "3 Cu (2 at 2.68 and 1 at 2.83 Å), 8 Au at 2.84 to 3.23 Å and 1 Sn at 3.01 Å", "Au2": "3 Cu (1 at 2.74 and 2 at 2.92 Å), 1 Sn at 2.81 Å and 8 Au at 2.82 to 2.97 Å [cuboctahedron]", "Au3": "3 Cu (1 at 2.68 and 2 at 2.69 Å), 7 Au at 2.84 to 3.22 Å and 2 Sn at 3.06 Å", "Au4": "1 Cu at 2.73 Å, 9 Au at 2.82 to 3.22 Å and 2 Sn at 2.97 Å [cuboctahedron]", "Sn": "12 Au at 2.81 to 3.06 Å [cuboctahedron]"}, "shortest_distances_of_other_pairs_Å": {"Cu–Sn": 3.98}, "lowest_mixture_of_other_formulas": [{"formula": "CuAu2", "space_group": "I4/mmm", "share_of_atoms": 0.545, "formation_energy_eV_per_atom": -0.046, "structure_is_from": "Alexandria"}, {"formula": "Au", "share_of_atoms": 0.273}, {"formula": "AuSn", "space_group": "P6_3/mmc", "share_of_atoms": 0.182, "formation_energy_eV_per_atom": -0.13, "structure_is_from": "the Materials Project"}], "energy_above_that_mixture_meV_per_atom": 38}, "structure": {"cell": {"a": 14.449, "b": 4.113, "c": 6.636, "beta": 108.09}, "sites": [["Cu", "4i", 0.2791, 0, 0.351], ["Au", "4i", 0.1063, 0, 0.4679], ["Au", "4i", 0.1811, 0, 0.9243], ["Au", "4i", 0.3454, 0, 0.7763], ["Au", "4i", 0.455, 0, 0.2785], ["Sn", "2a", 0, 0, 0]], "relaxed_in": "r²SCAN", "before_relaxation": {"source": "a calculated one from the Alexandria database", "space_group": "C2/m", "cell": {"a": 14.455, "b": 4.239, "c": 6.699, "beta": 108.84}, "sites": [["Cu", "4i", 0.277, 0, 0.3546], ["Au", "4i", 0.1055, 0, 0.4687], ["Au", "4i", 0.1826, 0, 0.9249], ["Au", "4i", 0.3483, 0, 0.7794], ["Au", "4i", 0.4531, 0, 0.2777], ["Sn", "2a", 0, 0, 0]]}}, "notes_on_the_results": {"notes": ["No lower state came from starting with parallel spins."]}, "run_times": {"relaxation_and_ground_state": ["The learned potential PET-MAD, first guess at the structure, which DFT may not use (11 atoms): 10 s on 4 vCPUs (Intel Xeon).", "r²SCAN single point, 2 runs (11 atoms): 26 s (60 k-points, spin-polarised) and 28 s (200 k-points, light settings) on 4 vCPUs (Intel Xeon).", "r²SCAN single point, 3 runs (11 atoms): from 5 s (200 k-points, spin-polarised, light settings) to 23 s (512 k-points) on 16 vCPUs, summing to 34 s.", "r²SCAN relaxation, 2 runs (11 atoms, 6 steps): 11 s (225 k-points) and 19 s (512 k-points) on 16 vCPUs (AMD EPYC).", "r²SCAN single point with band energies (11 atoms, 240 k-points, bands at 366 k-points): 12 s on 16 vCPUs (AMD EPYC).", "r²SCAN single point with density of states (11 atoms, 135 k-points, 1,080-point k-mesh for the density of states): 15 s on 16 vCPUs (Intel Xeon).", "r²SCAN+SOC single point with density of states (11 atoms, 135 k-points, 1,080-point k-mesh for the density of states): 82 s on 16 vCPUs (Intel Xeon).", "Together these used 50 vCPU-minutes."]}}